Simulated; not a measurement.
{"formula": "Ti6Co5Pt", "space_group": "Immm", "property": "electric field gradients and quadrupole couplings", "method": {"name": "r²SCAN", "program": "dft", "known_error": "These runs use the DFT code's usual PAW data, as the ground state did."}, "notes": ["The gradients are for atoms at rest. Vzz is the tensor's principal value of largest size. A coupling is the size of eQVzz/h, for the isotope's tabulated quadrupole moment Q (Stone, IAEA, INDC(NDS)-0833, 2021). A site's number counts its element's sites in the structure's order.", "Spin–orbit coupling is left out, which can move the gradients at and beside Pt. In our tests it moved some heavy elements' by next to nothing, and Bi's in Bi₂Se₃ by over half.", "We haven't compared a gradient at Pt with measurement, so the known error doesn't cover it.", "The gradients are those of the magnetic state, whose order, uneven filling of the orbitals or slight distortion can give a site a gradient or an asymmetry that the structure's symmetry forbids. Where it makes a site's atoms differ, the largest is given. An NQR line leaves out the hyperfine field of that order, which would split it.", "The remaining notes are on the crystal's structure and ground state.", "r²SCAN puts the magnetic metals Cr, Fe and Co too low in energy beside many of their compounds, so one that has been made can seem unstable, most of all where that element is among its competing phases.", "r²SCAN can give a metal moments that are too large, or that the real one lacks, and can choose the wrong order."], "structure": {"cell": {"a": 4.27, "b": 6.058, "c": 12.805}, "sites": [["Ti", "4g", 0, 0.2387, 0], ["Ti", "8l", 0, 0.2556, 0.3288], ["Co", "2b", 0, 0.5, 0.5], ["Co", "4i", 0, 0, 0.1656], ["Co", "4j", 0.5, 0, 0.335], ["Pt", "2c", 0.5, 0.5, 0]], "relaxed_in": "r²SCAN", "starting_structure": "a calculated one from the Alexandria database"}, "values": {"sites": {"Ti1": {"Vzz_1e21_V_per_m2": 0.65, "asymmetry": 0.03, "isotope": "49Ti", "quadrupole_coupling_size_MHz": 3.91, "highest_NQR_line_MHz": 0.838}, "Ti2": {"Vzz_1e21_V_per_m2": -0.56, "asymmetry": 0.57, "isotope": "49Ti", "quadrupole_coupling_size_MHz": 3.32, "highest_NQR_line_MHz": 0.688}, "Co1": {"Vzz_1e21_V_per_m2": 3.4, "asymmetry": 0.11, "isotope": "59Co", "quadrupole_coupling_size_MHz": 34.5, "highest_NQR_line_MHz": 7.39}, "Co2": {"Vzz_1e21_V_per_m2": 0.42, "asymmetry": 0.48, "isotope": "59Co", "quadrupole_coupling_size_MHz": 4.25, "highest_NQR_line_MHz": 0.889}, "Co3": {"Vzz_1e21_V_per_m2": -1.36, "asymmetry": 0.15, "isotope": "59Co", "quadrupole_coupling_size_MHz": 13.8, "highest_NQR_line_MHz": 2.95}, "Pt": {"Vzz_1e21_V_per_m2": -3.08, "asymmetry": 0.43, "Vzz_axis": "along c"}}}, "ground_state": {"method": "r²SCAN", "program": "dft", "energy_above_hull_meV_per_atom": 13, "magnetic_order": "ferromagnetic"}, "notes_on_the_results": {"notes": ["By Löwdin's projections in the DFT code, Pt's d orbitals hold 8.85 electrons, and dxy + dx²−y² − (dxz + dyz)/2 − dz² is −0.01, with z along the axis of Vzz. These counts move charge from anions to cations, so they compare only between sites with like neighbours, and to about 0.03 electron. A positive imbalance makes Vzz more positive, but uneven p orbitals, which aren't counted, often outweigh it.", "The gradient at Pt is what is left of large parts that cancel.", "At Ti1, Ti2, Co1, Co2 and Co3, a coarser mesh of k-points may change the gradient by up to a quarter, or by 0.04 × 10²¹ V/m² where it is small."]}, "run_times": {"this_property": ["r²SCAN single point with electric field gradients (12 atoms, 1,125 k-points, spin-polarised): 69 s on 16 vCPUs (Intel Xeon).", "r²SCAN single point with electric field gradients on a coarser k-mesh as a check (12 atoms, 540 k-points, spin-polarised): 2.0 min on 4 vCPUs (Intel Xeon).", "r²SCAN single point (12 atoms, 576 k-points, spin-polarised): 32 s on 16 vCPUs (AMD EPYC).", "Together these used 35 vCPU-minutes."]}}